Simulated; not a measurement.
{"formula": "Sn2P2S6", "space_group": "P2_1/c", "property": "relaxed structure and formation energy", "method": {"name": "r²SCAN", "program": "dft", "known_error": "On compounds other than oxides and halides in our tests, it missed measured formation enthalpies by 0.06 eV per atom and volumes by 1.6% on average. Its competing phases and elements may have used any of our builds. Put on one zero, their energies agreed within 0.13 meV per atom in nine of ten, but about one magnetic run in fifty ended in another state."}, "notes": ["A learned potential took the relaxation's first steps, and DFT finished it. No distortion of lower symmetry was looked for, except any that an order of spins or orbitals brings, so the crystal may be unstable against one.", "The values with spin–orbit coupling rest on a further run, with no atom moved. All the others leave it out.", "The hull is built from a list of measured and predicted phases of these elements, in the same method. Most of those were relaxed by a learned potential and then loosely by DFT, which in a few left the potential's cell as it was.", "A label such as S1 counts that element's sites, in the structure's order.", "A real form can lie above another if it is made at high pressure or temperature. DFT can also misrank two forms, as r²SCAN puts rutile above anatase, and hcp Co above bcc.", "The gap in r²SCAN is typically 20 to 30% too narrow, by our tests."], "values": {"formation_energy_eV_per_atom": -0.409, "energy_above_hull_meV_per_atom": 7, "cohesive_energy_eV_per_atom": 3.51, "band_gap_eV": 2.02, "gap_is_direct": false, "least_direct_gap_eV": 2.17, "density_g_per_cm3": 3.39, "volume_Å3_per_atom": 24.07, "magnetic_order": "none", "formation_energy_with_spin_orbit_eV_per_atom": -0.403, "band_gap_with_spin_orbit_eV": 1.99, "least_direct_gap_with_spin_orbit_eV": 2.15, "dimensions_of_bonding": 3, "is_polar": false, "nearest_neighbours_Å": {"P–S": 2.02, "Sn–S": 2.7}, "neighbours": {"Sn": "6 S (3 at 2.70 to 2.83 and 3 at 3.21 to 3.36 Å) [2 more S at 3.52 to 3.54 Å]", "P": "3 S (1 at 2.02, 1 at 2.03 and 1 at 2.04 Å) and 1 P at 2.23 Å", "S1": "1 P at 2.03 Å and 1 Sn at 2.70 Å (P–S–Sn 99°)", "S2": "1 P at 2.04 Å and 3 Sn (1 at 2.74, 1 at 3.30 and 1 at 3.36 Å)", "S3": "1 P at 2.02 Å and 2 Sn at 2.83 and 3.21 Å"}, "shortest_distances_of_other_pairs_Å": {"Sn–P": 3.55}, "lowest_mixture_of_other_formulas": [{"formula": "SnS2", "space_group": "P-3m1", "share_of_atoms": 0.45, "formation_energy_eV_per_atom": -0.492, "structure_is_from": "the Materials Project"}, {"formula": "SnP2S6", "space_group": "R3", "share_of_atoms": 0.45, "formation_energy_eV_per_atom": -0.362, "structure_is_from": "the Materials Project"}, {"formula": "P", "share_of_atoms": 0.1}], "energy_above_that_mixture_meV_per_atom": -25}, "measured": ["Measured on Sn2P2S6 (monoclinic, second modification): density 3.6 g/cm³.", "Measured on Sn2P2S6 (monoclinic, second modification): density 3.57 g/cm³ (X-ray density).", "Measured on Sn2P2S6 (Pc): density 3.54 g/cm³ (298 K).", "Measured: volume 22.66 Å³/atom (diffraction)."], "structure": {"cell": {"a": 6.575, "b": 7.657, "c": 11.508, "beta": 123.83}, "sites": [["Sn", "4e", 0.2397, 0.1491, 0.2832], ["P", "4e", 0.1243, 0.605, 0.0711], ["S", "4e", 0.097, 0.2024, 0.94], ["S", "4e", 0.2986, 0.6871, 0.9792], ["S", "4e", 0.3538, 0.0008, 0.7625]], "relaxed_in": "r²SCAN", "before_relaxation": {"source": "a calculated one from the Materials Project", "space_group": "P2_1/c", "cell": {"a": 6.631, "b": 7.731, "c": 11.407, "beta": 124.06}, "sites": [["Sn", "4e", 0.2385, 0.1418, 0.2766], ["P", "4e", 0.1277, 0.6041, 0.0712], ["S", "4e", 0.0885, 0.2035, 0.9364], ["S", "4e", 0.2943, 0.6843, 0.974], ["S", "4e", 0.3627, 0.003, 0.7644]]}}, "notes_on_the_results": {"notes": ["Through its 6 S, Sn shares edges with 1 Sn and 1 P, and corners with 6 Sn (Sn–S–Sn 91 to 164°) and 4 P. Through its 3 S, P shares an edge with 1 Sn, and corners with 4 Sn.", "The formation energy is relative to grey Sn, black P (measured enthalpies usually start from red P or else from white P, which lies higher) and orthorhombic S₈.", "The crystal lies 7 meV per atom above another structure of this formula, a measured one (COD 7222638) in space group Pc. That structure has a formation energy of −0.415 eV per atom and 24.7 Å³ per atom, and is listed with 20 atoms in its primitive cell. On its own mesh of k-points, that structure's gap is 2.4 eV in r²SCAN.", "The relaxed crystal is itself among the listed phases, one from the Materials Project, and the Materials Project or the COD lists a sample in its space group.", "No moments survive from a start with parallel spins.", "The band gap is indirect, from a point near k = (0, 0.31, 0) to the zone-boundary point k = (0.5, 0, 0). The least direct gap lies at a point near k = (0.5, 0.11, 0). Here k is in the reciprocal axes of the conventional cell."]}, "run_times": {"relaxation_and_ground_state": ["r²SCAN single point, 2 runs (20 atoms): 18 s (12 k-points) and 25 s (24 k-points, spin-polarised) on 4 vCPUs.", "r²SCAN single point (20 atoms, 80 k-points): 8 s on 16 vCPUs (AMD EPYC).", "r²SCAN relaxation (20 atoms, 24 k-points, 9 steps): 15 s on 16 vCPUs (AMD EPYC).", "r²SCAN single point with band energies, 2 runs (20 atoms, 24 k-points): 8 s (bands at 24 k-points) and 13 s (bands at 74 k-points) on 16 vCPUs (AMD EPYC).", "r²SCAN+SOC single point with band energies (20 atoms, 12 k-points, bands at 14 k-points): 15 s on 16 vCPUs (AMD EPYC).", "Together these used 19 vCPU-minutes."]}}